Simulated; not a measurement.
{"formula": "BaSeO3", "space_group": "P2_1/c", "property": "refractive index and optical absorption", "method": {"name": "r²SCAN by independent particles, moved to HSE06's gap, without excitons, local fields, phonons or spin–orbit coupling", "program": "dft", "known_error": "In our tests on 54 crystals with direct gaps over 1.2 eV, it missed the refractive index measured below the gap by 3% on average, while Abbe numbers were about a quarter too high, and absorption near the edge was often only half the measured."}, "notes": ["Local fields, which are strong in a molecule or a molecular ion, would lower the index most along its bonds, and can halve the birefringence.", "Coordinates of k are in the reciprocal axes of the conventional cell.", "The remaining notes are on the crystal's structure and ground state.", "The gap in r²SCAN is typically 20 to 30% too narrow, by our tests."], "caution": "The crystal's structure or ground state is in some doubt; see the notes after the results.", "structure": {"cell": {"a": 6.989, "b": 7.444, "c": 8.956, "beta": 128.08}, "sites": [["Ba", "4e", 0.1488, 0.146, 0.3723], ["Se", "4e", 0.3501, 0.6696, 0.6099], ["O", "4e", 0.1092, 0.6834, 0.9907], ["O", "4e", 0.2275, 0.0093, 0.9633], ["O", "4e", 0.3667, 0.6092, 0.8002]], "relaxed_in": "r²SCAN", "starting_structure": "a calculated one from the Alexandria database"}, "values": {"refractive_index_at_long_wavelengths": 1.79, "electronic_permittivity": 3.2, "refractive_index_at_589_nm": 1.81, "refractive_index_at_589_nm_by_polarisation": {"at 12° from a": 1.73, "along b": 1.84, "at 26° from c": 1.87}, "birefringence_at_long_wavelengths": 0.129, "birefringence_at_589_nm": 0.137, "abbe_number": 42, "onset_of_direct_absorption_at_1_per_μm_eV": 5.62, "onset_above_band_gap_eV": 0.02, "onset_of_direct_absorption_at_10_per_μm_eV": 6.08, "direct_absorption_at_589_nm_per_μm": 0, "efficiency_of_an_ideal_solar_cell_0.5_μm_thick_by_direct_absorption_percent": 0.0}, "ground_state": {"method": "r²SCAN", "program": "dft", "energy_above_hull_meV_per_atom": 40, "magnetic_order": "none"}, "notes_on_the_results": {"notes": ["Every transition is moved up by 0.96 eV, which makes the least direct gap 5.61 eV, as in HSE06. That is also its band gap, to within 0.02 eV.", "The transition across r²SCAN's least direct gap, at the zone-boundary point k = (0.5, 0, 0), is allowed: its Kane energy 2|p|²/m is 1.01 eV, as a mean over polarisations.", "Some polarisation reaches 1 per μm at 5.61 eV, and at 5.91 eV all of them do, a spread of 0.31 eV. The first polarisation lies nearly perpendicular to the bc plane and the last along c, 80° apart.", "Up to 13 eV, the mean ε₂, smoothed by 0.1 eV, has peaks of 4.0 at 7.2 eV and 4.5 at 11.2 eV.", "The onsets share the error of HSE06's gap. In our tests on crystals other than halides to which it gave 4 to 6 eV, HSE06 missed 14 measured band gaps by 0.4 eV on average, nearly always too narrow, and 28 edges of absorption by as much, either way.", "The remaining notes are on the crystal's structure and ground state.", "The crystal lies 40 meV per atom above another structure of this formula, one from the Materials Project in space group P2_1/m."]}, "run_times": {"this_property": ["HSE06 single point with band energies (20 atoms, 20 k-points, bands at 7 k-points): 21 s on 16 vCPUs (AMD EPYC).", "r²SCAN single point with independent-particle optics (20 atoms, 48 k-points, 181 bands, k·p interpolation between the k-points): 91 s on 4 vCPUs (AMD EPYC).", "r²SCAN single point with independent-particle optics (20 atoms, 48 k-points, 1 k-point for the optics, 64 empty bands): 41 s on 4 vCPUs (AMD EPYC).", "Together these used 14 vCPU-minutes."]}}